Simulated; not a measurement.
{"formula": "Rb3CuO2", "space_group": "P2_1/c", "property": "Seebeck coefficient against doping and temperature", "of": {"carriers": "holes"}, "method": {"name": "Boltzmann equation at a constant relaxation time, on HSE06's bands with spin–orbit coupling, as our own script fitted them to its levels and r²SCAN's", "program": "The DFT code and BoltzTraP2 26.3.1", "known_error": "In our only tests with gaps over 1 eV in r²SCAN, on three oxides and TiCoSb, whose gaps reach 2.2 eV, it fell short of all 14 measured coefficients, typically by a third. Our checks add no k-points between the lines that a note describes, so a value can occasionally be off by several times what they show, above all where many bands cross near an edge, as in a supercell."}, "notes": ["Each mass is that of one parabolic band with as many holes and the same conductivity or Seebeck coefficient.", "The values without an axis are for grains of all orientations side by side. In so low a symmetry the axes are the conductivity's principal ones, which are found anew at each doping and temperature.", "While one sign of carrier conducts, the coefficient depends on how the relaxation time changes with energy, and not on its length. The second set of values has scattering in proportion to the density of states, which in doped crystals missed measurements by more, nearly always falling short, and sometimes had the wrong sign.", "Doping only moves the Fermi level in the static crystal's bands, which is crude at 10²¹ per cm³. Phonon drag and polarons are left out, and whether the crystal can be so doped or so heated isn't calculated.", "The remaining notes are on the crystal's structure and ground state.", "r²SCAN puts Cu's and Ag's filled d levels too high, so such a compound's gap is typically 0.8 to 1.5 eV too narrow, and can close."], "caution": "Some of these results are doubtful; see the notes after them.", "values": {"net_doping_per_cm3": [1e+18, 1e+19, 1e+20, 1e+21], "seebeck_coefficient_microvolt_per_K": {"300 K": [775, 576, 378, 180], "600 K": [837, 638, 440, 242], "900 K": [866, 668, 470, 271]}, "seebeck_coefficient_with_scattering_by_density_of_states_microvolt_per_K": {"300 K": [750, 552, 353, 156], "600 K": [832, 633, 435, 240], "900 K": [878, 680, 481, 285]}, "seebeck_coefficient_by_axis_microvolt_per_K": {"best conducting": {"300 K": [767, 569, 370, 172], "600 K": [841, 643, 444, 246], "900 K": [871, 672, 474, 275]}, "second": {"300 K": [776, 578, 379, 182], "600 K": [825, 626, 428, 229], "900 K": [854, 656, 458, 259]}, "third": {"300 K": [788, 590, 391, 192], "600 K": [850, 652, 454, 256], "900 K": [879, 681, 482, 284]}}, "conductivity_over_relaxation_time_1e18_per_ohm_m_s": {"300 K": [0.00086, 0.0086, 0.085, 0.74], "600 K": [0.00043, 0.0043, 0.043, 0.4], "900 K": [0.0003, 0.003, 0.03, 0.28]}, "conductivity_over_relaxation_time_by_axis_1e18_per_ohm_m_s": {"best conducting": {"300 K": [0.0011, 0.011, 0.11, 0.92], "600 K": [0.00052, 0.0052, 0.052, 0.48], "900 K": [0.00037, 0.0037, 0.036, 0.35]}, "second": {"300 K": [0.001, 0.01, 0.099, 0.86], "600 K": [0.00051, 0.0051, 0.05, 0.46], "900 K": [0.00033, 0.0033, 0.033, 0.31]}, "third": {"300 K": [0.00048, 0.0048, 0.048, 0.43], "600 K": [0.00027, 0.0027, 0.027, 0.25], "900 K": [0.0002, 0.002, 0.02, 0.19]}}, "fermi_level_below_the_valence_band_top_eV": {"300 K": [-0.19, -0.14, -0.08, -0.01], "600 K": [-0.44, -0.32, -0.2, -0.08], "900 K": [-0.69, -0.51, -0.33, -0.15]}, "conductivity_mass_in_electron_masses": {"300 K": [33, 33, 33, 38], "600 K": [65, 65, 66, 71], "900 K": [94, 94, 95, 99]}, "seebeck_mass_in_electron_masses": {"300 K": [8.8, 8.8, 8.7, 8.0], "600 K": [7.1, 7.1, 7.1, 6.8], "900 K": [6.0, 6.0, 6.0, 5.8]}, "highest_power_factor_over_relaxation_time_1e10_W_per_m_K2_s": {"300 K": 2.4, "600 K": 2.3, "900 K": 2.1}, "doping_at_that_power_factor_per_cm3": {"300 K": 8e+20, "600 K": 1e+21, "900 K": 1e+21}, "seebeck_coefficient_at_that_power_factor_microvolt_per_K": {"300 K": 199, "600 K": 242, "900 K": 271}, "gap_of_these_bands_eV": 3.05}, "structure": {"cell": {"a": 6.723, "b": 9.668, "c": 9.404, "beta": 111.98}, "sites": [["Rb", "4e", 0.2368, 0.0228, 0.3749], ["Rb", "4e", 0.2542, 0.0338, 0.9954], ["Rb", "4e", 0.2579, 0.7084, 0.1872], ["Cu", "4e", 0.2093, 0.1796, 0.673], ["O", "4e", 0.0079, 0.699, 0.3786], ["O", "4e", 0.4311, 0.0619, 0.7224]], "relaxed_in": "r²SCAN", "starting_structure": "a measured one from the Crystallography Open Database"}, "ground_state": {"method": "r²SCAN", "program": "dft", "energy_above_hull_meV_per_atom": 0, "magnetic_order": "none"}, "notes_on_the_results": {"notes": ["The holes are so heavy that they may hop rather than move in bands, which the calculation assumes.", "The bands are r²SCAN's, corrected by a fit to HSE06's own levels at 34 k-points. Near the edges the fit misses a point that is left out of it by about 4 meV, on average.", "The bands have a gap of 3.05 eV, against a gap of 1.87 eV in r²SCAN with spin–orbit coupling.", "Within 0.3 eV of their top, the valence bands have maxima at Γ (one valley), at the zone-boundary point k = (0, 0, 0.5) (one valley, 0.01 eV lower), at Γ (one valley, 0.07 eV lower), at the zone-boundary point k = (0, 0.5, 0.5) (one valley, 0.08 eV lower) and further off at other points. Here k is in the reciprocal axes of the conventional cell. Valleys with a barrier of under 15 meV between them count as one. Where two bands cross, the interpolation can make the crossing look like a valley.", "The sums count the calculated bands' states within 1.2 eV of the band edges, with BoltzTraP2's limit on the Fermi function's argument (fd._FD_XMAX) set to 60. For the second set, our script finds the mean squared velocity at each energy in bins of 0.005 meV, on up to eight randomly shifted k-meshes.", "BoltzTraP2 interpolated the bands from 335 k-points that symmetry leaves distinct, and misses further points near the edges by about 1 meV. The crystal's lattice planes lie up to 9.7 Å apart, so each k-point near a band edge was put on a line of 12 across the zone, at right angles to those planes. As a check, the sums were repeated with lines of half as many, and with a Fourier series that is smoother from one line to the next, each time with other random shifts. That changes the given tables of Seebeck coefficients and conductivities by 4% or less, with a coefficient's size taken as at least 86 μV/K and at most 500.", "The highest power factor is sought among the dopings of 10¹⁷ to 10²¹ per cm³ that give the coefficient the carriers' own sign, and leave the Fermi level within 0.5 eV of the gap. At 600 and 900 K it is still rising at one of those limits."]}, "run_times": {"this_property": ["r²SCAN+SOC single point with band energies, 6 runs (24 atoms, 20 k-points): from 18 s (bands at 18 k-points) to 1.8 min (bands at 28 k-points) on 16 vCPUs, summing to 5.9 min.", "Gaussian-process model of a hybrid's correction to the bands, 3 runs: 1 s each on 4 vCPUs (AMD EPYC), summing to 3 s.", "HSE06+SOC single point with band energies, 4 runs (24 atoms, 6 k-points, light settings): from 1.9 min (bands at 6 k-points) to 2.8 min (bands at 9 k-points) on 32 vCPUs (Intel Xeon), summing to 9.6 min.", "r²SCAN+SOC single point with band energies, 4 runs (24 atoms, 20 k-points, bands at 59 k-points): 1.7 to 4.9 min each on 16 vCPUs (Intel Xeon), summing to 14 min.", "BoltzTraP2, band interpolation and Boltzmann transport, 3 runs (24 atoms, 18 bands): from 12 s (335 irreducible k-points) to 21 s (212 irreducible k-points) on 4 vCPUs (AMD EPYC), summing to 51 s.", "BoltzTraP2, band interpolation and search for valleys (24 atoms, 18 bands, 105 irreducible k-points): 3 s on 4 vCPUs (AMD EPYC).", "Together these used 11 vCPU-hours."]}}